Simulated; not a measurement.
{"fragment": "CH3C(CH3)CH3", "formula": "C4H9", "face": "Ru(0001)", "about": "Part of a network of reactions for the thermal atomic layer deposition of Ru on itself. The slab was cut from the crystal at rev-vdW-DF2's lattice (a = 2.711, c = 4.276 Å), and is 6.4 Å thick, with its lowest 50% of atoms held. In rev-vdW-DF2's tests of this slab with Cl, CO and an adatom, a finer k-mesh than the energies' moved an energy of adsorption by up to 0.01 eV (0.5%), a wider cell (where the site was the same) by 0.01 eV (0.6%), and more held layers by 0.07 eV (3.3%), where the percentages are of those energies' mean size.", "method": "Plane-wave PAW DFT. rev-vdW-DF2 made the structures and vibrations, from starts that learned potentials proposed, and r²SCAN+rVV10, optB88-vdW and RPBE are single points on those structures. optB88-vdW is close kin to rev-vdW-DF2, so their agreement shows little, and RPBE has no dispersion, so it binds large fragments too weakly. A star marks what is adsorbed. Each fragment is alone in its cell on a clean face, where a film that grows is crowded and rough. Energies are electronic, with no zero-point energy unless they say so. The slab is Ru64, with its lowest 32 atoms held, in a cell of 1.02 nm² by 22.5 Å, with a dipole correction. Its k-mesh is 2×2 shifted for structures and 3×3 shifted for energies, which are extrapolated from a Gaussian smearing of 0.2 eV. Each energy had a search for lower electronic states. rev-vdW-DF2's also tested for a magnet, and the other methods have spin only where it found one. Free molecules and solids were relaxed in rev-vdW-DF2 too, in cells and meshes of their own, and each method has one cutoff for them and the slab. Atoms count as bonded within 1.22 times the sum of their covalent radii plus 0.1 Å, and hollows of different stacking aren't told apart. Wavenumbers are with the slab held still, so by the reduced mass the stretch of a bond to one of its atoms is too low, by up to about half where that atom is much the lighter.", "search": "The learned potential PET-MAD relaxed 56 starts, which were made by docking it at random sites. It then tried 32 changes to the lowest. Another learned potential relaxed 96 more starts. DFT relaxed 2 of the proposed structures.", "known_errors": ["Against 9 binding energies of H, O and small molecules on Ru, Rh and Ir, derived from measurements, the mean absolute error was 0.33 eV (29% of the mean size) in rev-vdW-DF2, 0.49 (43%) in r²SCAN+rVV10, 0.33 (29%) in optB88-vdW and 0.29 (25%) in RPBE. In rev-vdW-DF2, all of them were too strong. RPBE's error is mostly that of NH₃ and two alkanes, which it binds too weakly or not at all. In rev-vdW-DF2, 7 differences between them of over 0.2 eV (0.61 on average) were 25% off, and 100% had the right sign. So rev-vdW-DF2 missed our pass mark (0.2 eV and 25%, with differences under 50% off and 85% right in sign). Trends between faces are barely tested. No measured case had a halogen, a precursor or a large ligand, or was on Mo or a compound.", "A random 75 early fragments were searched again, about three times as hard and from another seed. In rev-vdW-DF2 that found a state over 0.1 eV lower (3% of a mean formation energy) in 6 of them, by at most 0.8 eV. The larger ones among them had had about 50 to 65 starts on PET-MAD, where later ones have 112."], "formation_energy_eV": {"reaction": "4 CH4(g) → CH3C(CH3)CH3* + 3.5 H2(g)", "rev-vdW-DF2": 2.0, "r²SCAN+rVV10": 2.08, "optB88-vdW": 2.0, "RPBE": 3.77, "range": "1.77 eV, 72% of their mean size (0.08 eV without RPBE)", "signs": "agree"}, "in_rev-vdW-DF2": {"bonded": "C to 1 Ru", "bonds_to_the_slab_Å": {"C5–Ru(s)": [2.17]}, "own_bonds_Å": {"C1–C5": 1.52, "C5–C6": 1.52, "C5–C10": 1.53}, "bader_charge_e": -0.2, "bader_charges_e": {"C1": -0.0, "C5": -0.1, "C6": -0.0, "C10": 0.01}, "work_function_eV": {"clean": 5.3, "with_it": 4.59}, "d_band_centre_of_the_bonded_atoms_when_clean_eV": -1.46, "largest_move_of_a_slab_atom_Å": 0.05, "wavenumbers_cm-1": "49 65 77 202 204 213 299 355 363 373 375 475 780 885 894 904 949 964 1070 1155 1171 1299 1313 1340 1348 1364 1399 1411 1429 1433 2652 2658 2839 2843 2847 2876 2880 2905 2928", "structure_Å": "C1 0.00 0.00 2.63; H2 -0.01 -1.09 2.40; H3 -0.91 0.47 2.16; H4 -0.18 0.10 3.72; C5 1.30 0.68 2.21; C6 1.25 2.14 2.63; H7 1.08 2.25 3.72; H8 2.19 2.69 2.40; H9 0.39 2.71 2.17; C10 2.48 -0.01 2.89; H11 3.44 0.46 2.63; H12 2.54 -1.08 2.62; H13 2.38 0.05 3.99; Ru(s) 1.49 0.56 0.05"}, "run_times": ["a search for a fragment's poses with the learned potential PET-MAD (77 atoms): 302 s on 16 vCPUs (AMD EPYC).", "relaxations with a learned potential, and not DFT (77 atoms): 20 s on one shared H100.", "rev-vdW-DF2 relaxation of a slab, 3 runs (64 to 77 atoms): 29 to 250 s each on 16 vCPUs (AMD EPYC, Intel Xeon).", "rev-vdW-DF2 single point on a slab, with a search for lower electronic states, 3 runs (64 to 77 atoms): 16 to 310 s each on 16 vCPUs (AMD EPYC).", "r²SCAN+rVV10 single point on a slab, with a search for lower electronic states, 2 runs (64 to 77 atoms): 123 to 130 s each on 16 vCPUs (AMD EPYC).", "optB88-vdW single point on a slab, with a search for lower electronic states, 2 runs (64 to 77 atoms): 32 to 55 s each on 16 vCPUs (AMD EPYC).", "RPBE single point on a slab, with a search for lower electronic states, 2 runs (64 to 77 atoms): 24 to 33 s each on 16 vCPUs (AMD EPYC).", "rev-vdW-DF2 force constants of an adsorbate by finite differences in the DFT code, 3 runs (77 atoms): 241 to 367 s each on 16 vCPUs (AMD EPYC)."]}